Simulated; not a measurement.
{"formula": "TlCeIn2Cl6", "space_group": "R3", "property": "refractive index and optical absorption", "method": {"name": "r²SCAN+U by independent particles, moved to HSE06's gap, without excitons, local fields, phonons or spin–orbit coupling", "program": "dft", "known_error": "We have no test on magnets, and in our tests on 54 other crystals with direct gaps over 1.2 eV, it missed the refractive index measured below the gap by 3% on average."}, "notes": ["In a magnet one shift for all transitions is crude, and those within an ion's own shell, which colour many such crystals, are missing. With Tl, spin–orbit coupling could lower the edge by anything from almost nothing to about 1.2 eV, and no value from this spectrum is corrected for that. If p, d or f levels of Tl form a band edge, spin–orbit coupling mixes them, which can brighten a weak or forbidden transition, though not one that parity forbids. r²SCAN+U misplaces the f levels of Ce, so the transitions from or to them are unreliable.", "Spin–orbit coupling, which is left out, splits a partly filled f shell, and may change the gap and this spectrum markedly.", "The onsets share the error of HSE06's gap. We have no test on such magnets, and in our tests on 44 magnetic insulators of 3d metals HSE06 missed the measured gap by 0.7 eV on average.", "Coordinates of k are in the reciprocal axes of the conventional cell.", "The remaining notes are on the crystal's structure and ground state.", "In our tests on UO₂, CeO₂ and CeF₃, the gap in r²SCAN+U was about 1 to 3 eV too narrow (against the measured gaps in Chen and Kaltsoyannis, J. Phys. Chem. C 126, 11426, 2022; Lukens et al., Chemical Science, 2023; and Itoh et al., Journal of Luminescence, 2009).", "r²SCAN+U can choose the wrong magnetic order, or give one to a crystal that really has none."], "caution": "The crystal's structure or ground state is in some doubt; see the notes after the results.", "structure": {"cell": {"a": 8.046, "c": 18.245}, "sites": [["Tl", "3a", 0, 0, 0], ["Ce", "3a", 0, 0, 0.4806], ["In", "3a", 0, 0, 0.2572], ["In", "3a", 0, 0, 0.771], ["Cl", "9b", 0, 0.4073, 0.218], ["Cl", "9b", 0.0754, 0.6663, 0.0447]], "relaxed_in": "r²SCAN+U (U = 1 eV on Ce)", "starting_structure": "a calculated one from the Alexandria database"}, "values": {"refractive_index_at_long_wavelengths": 1.8, "electronic_permittivity": 3.22, "refractive_index_at_589_nm": 1.83, "refractive_index_at_589_nm_by_polarisation": {"across c": 1.84, "along c": 1.82}, "birefringence_at_long_wavelengths": 0.014, "birefringence_at_589_nm": 0.015, "abbe_number": 33, "onset_of_direct_absorption_at_1_per_μm_eV": 5.04, "onset_above_band_gap_eV": 0.84, "onset_of_direct_absorption_at_10_per_μm_eV": 5.92, "direct_absorption_at_589_nm_per_μm": 0, "efficiency_of_an_ideal_solar_cell_0.5_μm_thick_by_direct_absorption_percent": 0.0}, "ground_state": {"method": "r²SCAN+U", "program": "dft", "energy_above_hull_meV_per_atom": 54, "magnetic_order": "ferromagnetic", "kind_of_order_is_decided_in_this_method": false}, "notes_on_the_results": {"notes": ["Every transition is moved up by 2.11 eV, which makes the least direct gap 4.27 eV, as in HSE06. The band gap in HSE06 is 4.20 eV, and without phonons nothing is absorbed between the two.", "The transition across r²SCAN+U's least direct gap, at the zone-boundary point k = (0, 0, 1.5), is forbidden or nearly so: its Kane energy 2|p|²/m is under 0.01 eV. The first transition at that point whose mean Kane energy is 1 eV or more lies 1.79 eV higher.", "Direct absorption that is under 1 per μm, but can still matter in a thick piece, begins at the least direct gap of 4.27 eV.", "The polarisations' onsets lie close together: their spread, from where one reaches 1 per μm to where all do, is 0.03 eV.", "Up to 11 eV, the mean ε₂, smoothed by 0.1 eV, has peaks of 3.9 at 6.8 eV and 6.4 at 8.3 eV.", "The remaining notes are on the crystal's structure and ground state.", "The crystal's relaxation moved far from the starting structure.", "The magnetic order is undecided, since the lowest states are too close to rank with confidence. The spins lie 7.7 Å or more apart and hardly couple, so they would be paramagnetic at all but the lowest temperatures."]}, "run_times": {"this_property": ["HSE06 single point with band energies (10 atoms, 3×3×3 k-mesh, bands at 6 k-points, spin-polarised): 6.8 min on 16 vCPUs (Intel Xeon).", "r²SCAN+U single point with independent-particle optics, 2 runs (10 atoms, 128 k-points, spin-polarised): 33 s (1 k-point for the optics, 33 empty bands) and 16 min (71 empty bands, k·p interpolation between the k-points) on 16 vCPUs.", "Together these used 6.3 vCPU-hours."]}}